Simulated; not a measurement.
{"step": "HI* → H* + I*", "covered_by": "I*, 7 in the cell, or 6.0 a nm²", "face": "CoSi(100)", "about": "Part of a network of reactions for the thermal atomic layer deposition of CoSi on itself. The slab was cut from the crystal at rev-vdW-DF2's lattice (a = 4.419 Å), and is 7.5 Å thick, with its lowest 50% of atoms held and Co and Si outermost. In rev-vdW-DF2 it had the lowest surface energy, by only 1 to 3%, of 29 endings of 6 low-index faces that aren't polar, each in its smallest cell, at chemical potentials midway between those of the film's equilibria with its two neighbouring solids. In rev-vdW-DF2's tests of this slab with Cl, CO and an adatom, a finer k-mesh than the energies' moved an energy of adsorption by up to 0.008 eV (0.5%), a wider cell (where the site was the same) by 0.005 eV (0.3%), and more held layers by 0.01 eV (0.7%), where the percentages are of those energies' mean size. The clean slab has no moment in rev-vdW-DF2, but r²SCAN+rVV10 has a magnetic state that is 20 meV an atom lower, which isn't used.", "method": "Plane-wave PAW DFT in our DFT code. rev-vdW-DF2 made the structures and vibrations, from starts that learned potentials proposed, and r²SCAN+rVV10, optB88-vdW and RPBE are single points on those structures. optB88-vdW is close kin to rev-vdW-DF2, so their agreement shows little. RPBE has no dispersion, so it binds large fragments too weakly, to the slab and to each other. A star marks what is adsorbed. Energies are electronic, with no zero-point energy unless they say so. PET-MAD ran with D3 dispersion. The slab is Co48Si48, with its lowest 48 atoms held, in a cell of 1.17 nm² by 25 Å, with a dipole correction. Its k-mesh is 2×2 shifted for structures and 3×3 for energies, which are extrapolated from a Gaussian smearing of 0.2 eV. Each energy had a search for lower electronic states. rev-vdW-DF2's also tested for a magnet, and the other methods have spin only where it found one. In a bond or a structure the slab's atoms are marked (s) and the layer's (l), and z is from the slab's highest atom under the layer alone. Atoms count as bonded within 1.22 times the sum of their covalent radii plus 0.1 Å, and hollows of different stacking aren't told apart. Wavenumbers are with the slab held still, so by the reduced mass the stretch of a bond to one of its atoms is too low, by up to about half where that atom is much the lighter. The layer is held still too, so the stretch of a heavy atom's bond to one of its light atoms can be several times too low. The layer's copies are spectators, and whatever the equation names is added to them. Every structure has that same count, which stay whole on the slab but are arranged anew, and its energy is taken against the layer alone, as its own search arranged it, which needn't be the lowest way. What is added can squeeze the spectators into the rest of a small cell, which can cost more than on a wide face at this coverage. Only a metal atom that is added, bare or in a complex, may bond to spectators, and not if one of its ligands is their like. Any other bond to one counts as another species, and so as another step. Whether such a layer would form, or last at a process's temperature, isn't tested here. Each reactant and product is at its lowest found, in a cell of its own with the whole layer.", "the_layer_alone_in_rev-vdW-DF2": {"copies_by_their_bonds": {"I to 1 Co and 1 Si": 4, "I to 1 Co": 2, "I to 2 Co and 2 Si": 1}}, "search": "The learned potential PET-MAD began 18 scans and 40 guesses with the bonds half made, tried tops in 80 further arrangements of the spectators, and refined the lowest. DFT tried 3 of its lowest paths, and a lower one may exist. Moves between sites, of the spectators too, are taken to be faster than the step.", "known_errors": ["Against 15 barriers of small molecules on Ru, Rh, Ir and NiAl, derived from measurements (three are those of functionals that match molecular beams, one of them RPBE), the mean absolute error was 0.41 eV (46% of the mean size) in rev-vdW-DF2, 0.50 (55%) in r²SCAN+rVV10, 0.35 (39%) in optB88-vdW and 0.16 (18%) in RPBE. On average rev-vdW-DF2 put the 7 from the gas 0.56 eV (77%) too low, the 5 splittings on the surface 0.29 eV (31%) too low and the 3 recombinations 0.28 eV (22%) too high. In rev-vdW-DF2, 29 differences between them of over 0.2 eV (0.87 on average) were 58% off, and 86% had the right sign. So rev-vdW-DF2 missed our pass mark (0.2 eV and 25%, with differences under 50% off and 85% right in sign). RPBE met it. Trends between faces are barely tested. No measured case had a halogen, a precursor or a large ligand, or was on Mo or a silicide.", "That check is of clean faces. Among spectators only two values were checked, water's binding among O on Ru and CO's barrier to burning among O on Rh (with 0.44 of a layer, against the measured 0.5), and the mean absolute error was 0.18 eV (20% of the mean size) in rev-vdW-DF2, 0.33 (37%) in r²SCAN+rVV10, 0.18 (21%) in optB88-vdW and 0.27 (30%) in RPBE. These are too few for a pass.", "A lower arrangement may exist. A fragment that is no step's reactant has seldom had such a start.", "Of 161 random states and tops on covered faces, a search twice as long from another seed found one lower by over 0.1 eV for 29 (18%), by 1.12 eV at most, and only a higher one for 25. It found one for 1 of the 2 that had none.", "In 14 random cases with no spin in the narrower cells, VASP's r²SCAN+rVV10 gave the saddles' heights over their two ends within 0.008 eV of this program's on average (1.0% of their mean size), and 0.04 eV at worst."], "outcome": "The top is a saddle that was converged on DFT's forces, with a negative curvature along its mode. DFT relaxations from its two sides gave the structures before and after it. Those could stop at 0.05 eV/Å, so either may be a shelf and no true minimum.", "top_above_the_reactants_eV": {"covered": {"rev-vdW-DF2": 0.63, "r²SCAN+rVV10": 0.71, "optB88-vdW": 0.73, "RPBE": 1.13, "range": "0.50 eV, 62% of their mean size (0.10 eV without RPBE)"}, "clean": {"rev-vdW-DF2": 0.05, "r²SCAN+rVV10": 0.09, "optB88-vdW": 0.06, "RPBE": 0.1}}, "top_above_the_free_molecule_eV": {"covered": {"rev-vdW-DF2": 0.32, "r²SCAN+rVV10": 0.34, "optB88-vdW": 0.38, "RPBE": 1.24, "range": "0.92 eV, 161% of their mean size (0.06 eV without RPBE)", "signs": "agree"}, "clean": {"rev-vdW-DF2": -0.72, "r²SCAN+rVV10": -0.77, "optB88-vdW": -0.71, "RPBE": -0.15}}, "top_above_the_products_eV": {"covered": {"rev-vdW-DF2": 0.75, "r²SCAN+rVV10": 0.87, "optB88-vdW": 0.75, "RPBE": 0.7, "range": "0.17 eV, 22% of their mean size (0.12 eV without RPBE)"}, "clean": {"rev-vdW-DF2": 1.08, "r²SCAN+rVV10": 1.21, "optB88-vdW": 1.1, "RPBE": 1.12}}, "reaction_energy_eV": {"covered": {"rev-vdW-DF2": -0.12, "r²SCAN+rVV10": -0.17, "optB88-vdW": -0.02, "RPBE": 0.43, "range": "0.60 eV, 324% of their mean size (0.15 eV without RPBE)", "signs": "differ, but only by RPBE's"}, "clean": {"rev-vdW-DF2": -1.03, "r²SCAN+rVV10": -1.12, "optB88-vdW": -1.04, "RPBE": -1.01}}, "rise_of_the_top_from_the_clean_face_eV": {"rev-vdW-DF2": 1.04, "r²SCAN+rVV10": 1.11, "optB88-vdW": 1.08, "RPBE": 1.39, "range": "0.35 eV, 30% of their mean size (0.07 eV without RPBE)", "signs": "agree"}, "rates": {"about": "By transition-state theory, at kT/h over the highest in free energy of the top and the two sides, with no tunnelling, diffusion or count of equivalent paths. Where two fragments meet, a constant is per site, and is to be multiplied by both coverages. The adsorbate's atoms vibrate harmonically on a rigid slab, with imaginary modes and those under 50 cm⁻¹ raised to that, which understates the entropy of what is loosely bound. They leave out the layer's own vibrations and the entropy of its arrangements.", "°C": [200, 300, 400], "forward": {"rev-vdW-DF2_zero_point_change_to_the_top_eV": -0.08, "rev-vdW-DF2_prefactor_over_the_top_at_300_°C_per_s": "2.3e+12", "log10_rate_constant_per_s": {"rev-vdW-DF2": [6.4, 7.5, 8.3], "r²SCAN+rVV10": [5.6, 6.8, 7.7], "optB88-vdW": [5.4, 6.6, 7.5], "RPBE": [1.1, 3.1, 4.5], "range": [5.3, 4.4, 3.8], "range_without_RPBE": [1.0, 0.9, 0.8]}}, "backward": {"rev-vdW-DF2_zero_point_change_to_the_top_eV": -0.1, "rev-vdW-DF2_prefactor_over_the_top_at_300_°C_per_s": "1.2e+13", "log10_rate_constant_per_s": {"rev-vdW-DF2": [6.0, 7.3, 8.2], "r²SCAN+rVV10": [4.7, 6.3, 7.4], "optB88-vdW": [6.1, 7.4, 8.3], "RPBE": [6.6, 7.8, 8.7], "range": [1.9, 1.5, 1.3], "range_without_RPBE": [1.4, 1.1, 0.9]}}, "from_the_gas": {"about": "Of an ideal gas that is trapped at every collision, and then either leaves or takes this step, on 15 sites a nm². It assumes a free way to where the path begins, which may be a ready hole in the layer, so the real chance may be orders of magnitude lower.", "collisions_per_site_and_s_at_10_Pa": [7100.0, 6500.0, 6000.0], "log10_chance_per_collision_if_the_way_in_is_free": {"rev-vdW-DF2": [-5.4, -4.7, -4.3], "r²SCAN+rVV10": [-5.6, -4.9, -4.4], "optB88-vdW": [-5.9, -5.2, -4.7], "RPBE": [-15.1, -12.8, -11.1], "range": [9.7, 8.1, 6.8], "range_without_RPBE": [0.5, 0.5, 0.4]}}}, "in_rev-vdW-DF2": {"apart": {"HI*": "it lies clear of the slab", "H*": "H to 2 Co", "I*": "I to 1 Si"}, "along_the_path": {"before": {"eV_against_the_top_on_the_structures_mesh": -0.64, "parting_I1–H2_Å": 1.65, "bonded": "it lies clear of the slab"}, "top": {"eV_against_the_top_on_the_structures_mesh": 0.0, "parting_I1–H2_Å": 1.93, "bonded": "no bond to the slab"}, "after": {"eV_against_the_top_on_the_structures_mesh": -0.63, "parting_I1–H2_Å": 2.87, "bonded": "I to 1 Si; H to 2 Co"}}, "at_the_top": {"bonds_to_the_slab_Å": "none, and the nearest contact is 2.00 Å", "own_bonds_Å": {"I1–H2": 1.93}, "bader_charge_e": -0.23, "bader_charges_e": {"I1": -0.19, "H2": -0.04}, "work_function_eV": {"the_layer_alone": 5.14, "with_it": 5.14}, "wavenumbers_cm-1": "741i 64 71 80 489 644", "to_the_nearest_spectators_Å": ["I1–I(l) 3.56", "I1–I(l) 3.70", "I1–I(l) 3.72"], "structure_Å": "I1 0.00 0.00 2.85; H2 -0.36 -0.33 0.99; I(l) -0.97 -3.35 2.15; I(l) -1.24 3.42 2.22; I(l) 3.45 -1.20 2.15"}}, "notes": ["HI* is bound differently on the clean face (I to 1 Co), so the two faces' values are of unlike states.", "On the clean face, the saddle's mode hardly changes the reacting I–H distance, so it's mainly another motion, such as a turn, a slide or an approach to the slab.", "In RPBE the reactant lies above the free molecule at this structure, so barriers and rates from that state mean little there."], "run_times": ["a search for a fragment's layers with the learned potential PET-MAD (108 atoms): 1,968 s on 16 vCPUs (AMD EPYC).", "anneals by molecular dynamics, and relaxations with a learned potential, and not DFT (103 atoms): 140 s on one shared H100.", "relaxations with a learned potential, and not DFT (103 atoms): 2 s on one shared H100.", "rev-vdW-DF2 relaxation of a slab in our DFT code, 5 runs (103 atoms): 85 to 105 s each on 16 vCPUs (AMD EPYC).", "rev-vdW-DF2 single point on a slab in our DFT code, with a search for lower electronic states, 4 runs (103 to 105 atoms): 25 to 1,029 s each on 16 vCPUs (AMD EPYC, Intel Xeon).", "a search for a fragment's poses with the learned potential PET-MAD (98 atoms): 276 s on 16 vCPUs (AMD EPYC).", "a search for a step's saddles with the learned potential PET-MAD, 2 runs (98 to 105 atoms): 984 to 2,091 s each on 16 vCPUs (AMD EPYC, Intel Xeon).", "a search for a fragment's poses among spectators with the learned potential PET-MAD (105 atoms): 400 s on 16 vCPUs (AMD EPYC).", "rev-vdW-DF2 search for a saddle and its ends in our DFT code, with the learned potential PET-MAD choosing the steps (105 atoms): 1,579 s on 16 vCPUs (AMD EPYC).", "r²SCAN+rVV10 single point on a slab in our DFT code, with a search for lower electronic states, 2 runs (103 to 105 atoms): 229 to 251 s each on 16 vCPUs (Intel Xeon).", "optB88-vdW single point on a slab in our DFT code, with a search for lower electronic states, 2 runs (103 to 105 atoms): 72 to 92 s each on 16 vCPUs (Intel Xeon).", "RPBE single point on a slab in our DFT code, with a search for lower electronic states, 2 runs (103 to 105 atoms): 33 to 138 s each on 16 vCPUs (AMD EPYC, Intel Xeon).", "rev-vdW-DF2 force constants of an adsorbate by finite differences in our DFT code (105 atoms): 231 s on 16 vCPUs (AMD EPYC)."]}